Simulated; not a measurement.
{"formula": "RbLuBeS3", "space_group": "Cmcm", "property": "relaxed structure and formation energy", "method": {"name": "r²SCAN", "program": "dft", "known_error": "On compounds other than oxides and halides in our tests, it missed measured formation enthalpies by 0.06 eV per atom and volumes by 1.6% on average. Its competing phases and elements may have used any of our builds. Put on one zero, their energies agreed within 0.13 meV per atom in nine of ten, but about one magnetic run in fifty ended in another state."}, "notes": ["A learned potential took the relaxation's first steps, and DFT finished it. No distortion of lower symmetry was looked for, except any that an order of spins or orbitals brings, so the crystal may be unstable against one.", "The hull is built from a list of measured and predicted phases of these elements, in the same method. Most of those were relaxed by a learned potential and then loosely by DFT, which in a few left the potential's cell as it was.", "A label such as S1 counts that element's sites, in the structure's order.", "Our list of phases has no other structure of this formula, so none was compared.", "The gap in r²SCAN is typically 20 to 30% too narrow, by our tests."], "values": {"formation_energy_eV_per_atom": -1.792, "energy_above_hull_meV_per_atom": 19, "cohesive_energy_eV_per_atom": 4.75, "band_gap_eV": 3.02, "gap_is_direct": false, "least_direct_gap_eV": 3.09, "density_g_per_cm3": 4.25, "volume_Å3_per_atom": 23.81, "magnetic_order": "none", "dimensions_of_bonding": 3, "is_polar": false, "nearest_neighbours_Å": {"Be–S": 2.08, "Lu–S": 2.65, "Rb–S": 3.38}, "neighbours": {"Rb": "8 S (6 at 3.38 and 2 at 3.79 Å) and 2 Be at 3.76 Å", "Lu": "6 S (2 at 2.65 and 4 at 2.66 Å) [LuS₆ octahedron, angles 84 to 96°]", "Be": "4 S (2 at 2.08 and 2 at 2.31 Å) [BeS₄ tetrahedron, uneven bonds, angles 107 to 117°]", "S1": "2 Be at 2.31 Å (111° apart), 2 Lu at 2.65 Å and 2 Rb at 3.38 Å", "S2": "1 Be at 2.08 Å, 2 Lu at 2.66 Å and 3 Rb (2 at 3.38 and 1 at 3.79 Å)"}, "shortest_distances_of_other_pairs_Å": {"Lu–Be": 3.24, "Rb–Rb": 3.81, "Lu–Lu": 3.81, "Be–Be": 3.81}, "lowest_mixture_of_other_formulas": [{"formula": "RbLuS2", "space_group": "R-3m", "share_of_atoms": 0.667, "formation_energy_eV_per_atom": -2.105, "structure_is_from": "the Materials Project"}, {"formula": "BeS", "space_group": "F-43m", "share_of_atoms": 0.333, "formation_energy_eV_per_atom": -1.222, "structure_is_from": "the Materials Project"}], "energy_above_that_mixture_meV_per_atom": 19}, "structure": {"cell": {"a": 3.814, "b": 14.69, "c": 10.199}, "sites": [["Rb", "4c", 0, 0.2611, 0.25], ["Lu", "4a", 0, 0, 0], ["Be", "4c", 0, 0.5403, 0.25], ["S", "4c", 0, 0.9509, 0.25], ["S", "8f", 0, 0.3855, 0.5759]], "relaxed_in": "r²SCAN", "before_relaxation": {"source": "a calculated one from the Open Quantum Materials Database", "space_group": "Cmcm", "cell": {"a": 3.81, "b": 14.869, "c": 10.237}, "sites": [["Rb", "4c", 0, 0.2585, 0.25], ["Lu", "4a", 0, 0, 0], ["Be", "4c", 0, 0.5377, 0.25], ["S", "4c", 0, 0.95, 0.25], ["S", "8f", 0, 0.3874, 0.5775]]}}, "notes_on_the_results": {"notes": ["Through its 6 S, Lu shares edges with 2 Lu and 4 Be, and corners with 2 Lu (Lu–S–Lu 148°). Through its 4 S, Be shares edges with 4 Lu, and corners with 2 Be (Be–S–Be 111°). That count leaves out Rb.", "The formation energy is relative to bcc Rb, hcp Lu (ferromagnetic in r²SCAN, unlike the real metal; the moments lower that metal by about 25 meV per Lu atom), hcp Be and orthorhombic S₈.", "No moments survive from a start with parallel spins.", "The band gap is indirect, from Γ to the zone-boundary point k = (0, 1, 0). The least direct gap lies at the zone-boundary point k = (0, 1, 0). Here k is in the reciprocal axes of the conventional cell."]}, "run_times": {"relaxation_and_ground_state": ["The learned potential PET-MAD, first guess at the structure, which DFT may not use (12 atoms): 13 s on 4 vCPUs (Intel Xeon).", "r²SCAN single point, 2 runs (12 atoms): 25 s (48 k-points, spin-polarised) and 25 s (144 k-points) on 4 vCPUs (Intel Xeon).", "r²SCAN relaxation (12 atoms, 48 k-points, 4 steps): 25 s on 4 vCPUs (Intel Xeon).", "r²SCAN single point with band energies (12 atoms, 48 k-points, bands at 66 k-points): 9 s on 16 vCPUs (Intel Xeon).", "r²SCAN single point with band energies (12 atoms, 48 k-points, bands at 17 k-points): 14 s on 4 vCPUs (Intel Xeon).", "Together these used 9.2 vCPU-minutes."]}}